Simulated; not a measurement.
{"fragment": "TiF4", "formula": "TiF4", "covered_by": "CH3*, 12 in the cell, or 8.8 a nm²", "face": "γ-TiAl(110)", "about": "Part of a network of reactions for the thermal atomic layer deposition of TiAl on itself. The slab was cut from the crystal at rev-vdW-DF2's lattice (a = 2.808, c = 4.064 Å), and is 8.4 Å thick, with its lowest 57% of atoms held and Al outermost. Its indices are those of the usual four-atom cell, whose a is √2 times that one. In rev-vdW-DF2 it had the lowest surface energy, by only 1 to 3%, of 8 endings of 5 low-index faces that aren't polar, each in its smallest cell, at chemical potentials midway between those of the film's equilibria with its two neighbouring solids. In rev-vdW-DF2's tests of this slab with Cl, CO and an adatom, a finer k-mesh than the energies' moved an energy of adsorption by up to 0.02 eV (1.3%), a wider cell (where the site was the same) by 0.02 eV (1.4%), and more held layers by 0.09 eV (6.0%), where the percentages are of those energies' mean size. The film is taken to be this form of the crystal, though it may grow in another, or be amorphous. The clean slab has no moment in rev-vdW-DF2, but r²SCAN+rVV10 has a magnetic state that is 5 meV an atom lower, which isn't used.", "method": "Plane-wave PAW DFT in our DFT code. rev-vdW-DF2 made the structures and vibrations, from starts that learned potentials proposed, and r²SCAN+rVV10, optB88-vdW and RPBE are single points on those structures. optB88-vdW is close kin to rev-vdW-DF2, so their agreement shows little. RPBE has no dispersion, so it binds large fragments too weakly, to the slab and to each other. A star marks what is adsorbed. Energies are electronic, with no zero-point energy unless they say so. PET-MAD ran with D3 dispersion. The slab is Al48Ti36, with its lowest 48 atoms held, in a cell of 1.37 nm² by 30 Å, with a dipole correction. Its k-mesh is 2×2 shifted for structures and 3×3 for energies, which are extrapolated from a Gaussian smearing of 0.2 eV. Each energy had a search for lower electronic states. rev-vdW-DF2's also tested for a magnet, and the other methods have spin only where it found one. In a bond or a structure the slab's atoms are marked (s) and the layer's (l), and z is from the slab's highest atom under the layer alone. Atoms count as bonded within 1.22 times the sum of their covalent radii plus 0.1 Å, and hollows of different stacking aren't told apart. Wavenumbers are with the slab held still, so by the reduced mass the stretch of a bond to one of its atoms is too low, by up to about half where that atom is much the lighter. The layer is held still too, so the stretch of a heavy atom's bond to one of its light atoms can be several times too low. The layer's copies are spectators, and whatever the equation names is added to them. Every structure has that same count, which stay whole on the slab but are arranged anew, and its energy is taken against the layer alone, as its own search arranged it, which needn't be the lowest way. What is added can squeeze the spectators into the rest of a small cell, which can cost more than on a wide face at this coverage. Only a metal atom that is added, bare or in a complex, may bond to spectators, and not if one of its ligands is their like. Any other bond to one counts as another species, and so as another step. Whether such a layer would form, or last at a process's temperature, isn't tested here.", "the_layer_alone_in_rev-vdW-DF2": {"copies_by_their_bonds": {"C to 1 Al": 10, "C to 1 Al and 2 Ti; H to 1 Ti (×2)": 2}, "it_rebuilds_the_face": "It moves atoms of the slab by up to about 1.5 Å."}, "known_errors": ["Against 9 binding energies of H, O and small molecules on Ru, Rh and Ir, derived from measurements, the mean absolute error was 0.33 eV (29% of the mean size) in rev-vdW-DF2, 0.49 (43%) in r²SCAN+rVV10, 0.33 (29%) in optB88-vdW and 0.29 (25%) in RPBE. In rev-vdW-DF2, all of them were too strong. RPBE's error is mostly that of NH₃ and two alkanes, which it binds too weakly or not at all. In rev-vdW-DF2, 7 differences between them of over 0.2 eV (0.61 on average) were 25% off, and 100% had the right sign. So rev-vdW-DF2 missed our pass mark (0.2 eV and 25%, with differences under 50% off and 85% right in sign). Trends between faces are barely tested. No measured case had a halogen, a precursor or a large ligand, or was on Mo or a compound.", "In all 26 whole reactions that were checked against tabulated enthalpies (of metal halides, carbonyls and RuO₄), all four methods put the way from the gaseous precursor to the film too far uphill, by a mean 1.6 to 1.9 eV a molecule (47% to 57% of the mean size). Their spread doesn't show this error, and how it's shared among the steps is unknown.", "That check is of clean faces. Among spectators only two values were checked, water's binding among O on Ru and CO's barrier to burning among O on Rh (with 0.44 of a layer, against the measured 0.5), and the mean absolute error was 0.18 eV (20% of the mean size) in rev-vdW-DF2, 0.33 (37%) in r²SCAN+rVV10, 0.18 (21%) in optB88-vdW and 0.27 (30%) in RPBE. These are too few for a pass.", "A lower arrangement may exist. A fragment that is no step's reactant has seldom had such a start.", "Of 161 random states and tops on covered faces, a search twice as long from another seed found one lower by over 0.1 eV for 29 (18%), by 1.12 eV at most, and only a higher one for 25. It found one for 1 of the 2 that had none.", "In 14 random cases with no spin in the narrower cells, VASP's r²SCAN+rVV10 gave the saddles' heights over their two ends within 0.008 eV of this program's on average (1.0% of their mean size), and 0.04 eV at worst."], "search": "The learned potential PET-MAD relaxed 112 starts, and then 64 changes to the lowest. The starts brought the free molecule down onto the layer or into a hole in it, or took its poses from the clean face, so a lower form may lie behind a barrier. Some were set aside, as two spectators came within bonding distance (39 starts); one of the slab's atoms left its site (1 start). Another learned potential relaxed the lowest again. DFT relaxed 7 of the proposed structures.", "reaction": "TiF4(g) → TiF4*", "its_energy_eV": {"covered": {"rev-vdW-DF2": -1.87, "r²SCAN+rVV10": -2.44, "optB88-vdW": -1.84, "RPBE": 0.28, "range": "2.72 eV, 169% of their mean size (0.60 eV without RPBE)", "signs": "differ, but only by RPBE's"}, "clean": {"rev-vdW-DF2": -2.5, "r²SCAN+rVV10": -2.9, "optB88-vdW": -2.66, "RPBE": -1.49}}, "rise_from_the_clean_face_eV": {"rev-vdW-DF2": 0.63, "r²SCAN+rVV10": 0.46, "optB88-vdW": 0.81, "RPBE": 1.77, "range": "1.31 eV, 143% of their mean size (0.35 eV without RPBE)", "signs": "agree"}, "in_rev-vdW-DF2": {"bonded": "Ti to 4 Al and 1 Ti; F to 1 Al (×4)", "bonded_on_the_clean_face": "Ti to 4 Al and 1 Ti; F to 1 Al (×4)", "bonds_to_the_slab_Å": {"Ti1–Ti(s)": [2.65], "Ti1–Al(s)": [2.75, 2.79, 2.82, 2.82], "F2–Al(s)": [1.89], "F3–Al(s)": [1.89], "F4–Al(s)": [1.87], "F5–Al(s)": [1.9]}, "own_bonds_Å": {"Ti1–F2": 1.97, "Ti1–F3": 1.97, "Ti1–F4": 2.01, "Ti1–F5": 1.99}, "bader_charge_e": -2.04, "bader_charges_e": {"Ti1": 1.33, "F2": -0.83, "F3": -0.83, "F4": -0.85, "F5": -0.84}, "work_function_eV": {"the_layer_alone": 4.75, "with_it": 4.46}, "to_the_nearest_spectators_Å": ["F4–H(l) 2.24", "F3–H(l) 2.37", "F2–H(l) 2.43"], "structure_Å": "Ti1 0.00 0.00 0.59; F2 -1.39 1.32 1.03; F3 1.35 -1.36 1.05; F4 -1.51 -1.25 1.03; F5 1.48 1.26 1.01; Ti(s) -0.01 -0.07 -2.06; Al(s) -1.90 -1.58 -0.77; Al(s) 1.90 -1.54 -0.75; Al(s) -2.00 1.33 -0.76; Al(s) 2.04 1.36 -0.81; H(l) -1.10 -3.12 2.19; H(l) 3.70 -1.48 0.77; H(l) -3.80 1.21 0.78"}, "doubts": ["Some of these results are doubtful; see the notes after them."], "notes_on_the_results": {"doubts": ["TiF4*, with the layer, moves an atom of the slab by about 1.63 Å, so it doesn't simply lie on the face as that was cut.", "The layer itself may not last. In rev-vdW-DF2 a structure of it in which one of the slab's atoms left its site lay 0.18 eV lower, and was set aside."]}, "run_times": ["a search for a fragment's layers with the learned potential PET-MAD (172 atoms): 9,040 s on 16 vCPUs (AMD EPYC).", "anneals by molecular dynamics, and relaxations with a learned potential, and not DFT (132 atoms): 129 s on one shared H100.", "relaxations with a learned potential, and not DFT, 2 runs (132 to 137 atoms): 1 to 3 s each on one shared H100.", "rev-vdW-DF2 relaxation of a slab in our DFT code, 12 runs (132 to 137 atoms): 113 to 1,341 s each on 16 vCPUs (AMD EPYC, Intel Xeon).", "rev-vdW-DF2 single point on a slab in our DFT code, with a search for lower electronic states, 4 runs (132 to 137 atoms): 39 to 992 s each on 16 vCPUs (AMD EPYC, Intel Xeon).", "a search for a fragment's poses with the learned potential PET-MAD (89 atoms): 943 s on 16 vCPUs (AMD EPYC).", "a search for a fragment's poses among spectators with the learned potential PET-MAD (137 atoms): 2,192 s on 16 vCPUs (Intel Xeon).", "r²SCAN+rVV10 single point on a slab in our DFT code, with a search for lower electronic states, 2 runs (132 to 137 atoms): 213 to 356 s each on 16 vCPUs (AMD EPYC, Intel Xeon).", "optB88-vdW single point on a slab in our DFT code, with a search for lower electronic states, 2 runs (132 to 137 atoms): 99 to 206 s each on 16 vCPUs (Intel Xeon).", "RPBE single point on a slab in our DFT code, with a search for lower electronic states, 2 runs (132 to 137 atoms): 47 to 60 s each on 16 vCPUs (AMD EPYC).", "rev-vdW-DF2 force constants of an adsorbate by finite differences in our DFT code (137 atoms): 425 s on 16 vCPUs (AMD EPYC).", "rev-vdW-DF2 relaxation with a molecule's height held in our DFT code, with the learned potential PET-MAD choosing the steps, 2 runs (137 atoms): 430 to 690 s each on 16 vCPUs (AMD EPYC, Intel Xeon)."]}